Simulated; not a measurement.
{"formula": "Y8PtSe4S3", "space_group": "R-3m", "property": "relaxed structure and formation energy", "method": {"name": "r²SCAN", "program": "dft", "known_error": "On compounds other than oxides and halides in our tests, it missed measured formation enthalpies by 0.06 eV per atom and volumes by 1.6% on average. Its competing phases and elements may have used any of our builds. Put on one zero, their energies agreed within 0.13 meV per atom in nine of ten, but about one magnetic run in fifty ended in another state."}, "notes": ["A learned potential took the relaxation's first steps, and DFT finished it. No distortion of lower symmetry was looked for, except any that an order of spins or orbitals brings, so the crystal may be unstable against one.", "The values with spin–orbit coupling rest on a further run, with no atom moved. All the others leave it out.", "The hull is built from a list of measured and predicted phases of these elements, in the same method. Most of those were relaxed by a learned potential and then loosely by DFT, which in a few left the potential's cell as it was.", "In our tests the cohesive energies of 22 transition metals missed by 0.4 eV per atom on average, and a compound carries its elements' errors in proportion.", "The states at the Fermi level are averaged over about 0.1 eV.", "A label such as Y1 counts that element's sites, in the structure's order.", "The formation energy is relative to hcp Y (ferromagnetic in r²SCAN, unlike the real metal; the moments lower that metal by about 40 meV per Y atom), fcc Pt, trigonal Se and orthorhombic S₈.", "Our list of phases has no other structure of this formula, so none was compared."], "values": {"formation_energy_eV_per_atom": -2.048, "energy_above_hull_meV_per_atom": 7, "cohesive_energy_eV_per_atom": 5.65, "band_gap_eV": 0.0, "states_at_fermi_level_per_eV_per_atom": 0.35, "unenhanced_sommerfeld_coefficient_mJ_per_K2_per_mol_of_atoms": 0.82, "density_g_per_cm3": 5.89, "volume_Å3_per_atom": 23.24, "magnetic_order": "none", "formation_energy_with_spin_orbit_eV_per_atom": -2.049, "band_gap_with_spin_orbit_eV": 0.0, "states_at_fermi_level_with_spin_orbit_per_eV_per_atom": 0.28, "dimensions_of_bonding": 3, "is_polar": false, "nearest_neighbours_Å": {"Y–Pt": 2.75, "Y–S": 2.78, "Y–Se": 2.91}, "neighbours": {"Y1": "3 S at 2.78 Å and 3 Se at 2.93 Å [YS₃Se₃ octahedron, angles 86 to 93°]", "Y2": "1 Pt at 2.75 Å, 2 S at 2.80 Å and 3 Se (2 at 2.91 and 1 at 2.96 Å)", "Pt": "6 Y at 2.75 Å [octahedron]", "Se1": "6 Y at 2.96 Å", "Se2": "6 Y (4 at 2.91 and 2 at 2.93 Å)", "S": "6 Y (2 at 2.78 and 4 at 2.80 Å)"}, "shortest_distances_of_other_pairs_Å": {"Y–Y": 3.83}, "lowest_mixture_of_other_formulas": [{"formula": "Y6PtSe5", "space_group": "C2/m", "share_of_atoms": 0.6, "formation_energy_eV_per_atom": -1.953, "structure_is_from": "Alexandria"}, {"formula": "YS", "space_group": "Fm-3m", "share_of_atoms": 0.375, "formation_energy_eV_per_atom": -2.264, "structure_is_from": "the Materials Project"}, {"formula": "YPt", "space_group": "Pnma", "share_of_atoms": 0.025, "formation_energy_eV_per_atom": -1.351, "structure_is_from": "the Materials Project"}], "energy_above_that_mixture_meV_per_atom": 7}, "structure": {"cell": {"a": 8.04, "c": 19.93}, "sites": [["Y", "6c", 0, 0, 0.2567], ["Y", "18h", 0.164, 0.836, 0.0771], ["Pt", "3a", 0, 0, 0], ["Se", "3b", 0, 0, 0.5], ["Se", "9d", 0.5, 0, 0.5], ["S", "9e", 0.5, 0, 0]], "relaxed_in": "r²SCAN", "before_relaxation": {"source": "a calculated one from the Alexandria database", "space_group": "R-3m", "cell": {"a": 8.057, "c": 19.97}, "sites": [["Y", "6c", 0, 0, 0.257], ["Y", "18h", 0.1656, 0.8344, 0.0774], ["Pt", "3a", 0, 0, 0], ["Se", "3b", 0, 0, 0.5], ["Se", "9d", 0.5, 0, 0.5], ["S", "9e", 0.5, 0, 0]]}}, "notes_on_the_results": {"notes": ["Through its 3 Se and 3 S, Y1 shares edges with 12 Y, and corners with 6 Y (Y–S/Se–Y 180°). Through its 3 Se and 2 S, Y2 shares edges with 8 Y, and corners with 9 Y (Y–S/Se–Y 85 to 180°). That count leaves out Pt.", "No lower state came from starting with parallel spins."]}, "run_times": {"relaxation_and_ground_state": ["The learned potential PET-MAD, first guess at the structure, which DFT may not use (16 atoms): 11 s on 4 vCPUs (AMD EPYC).", "r²SCAN single point, 2 runs (16 atoms): 14 s (108 k-points, light settings) and 18 s (3×3×3 k-mesh, spin-polarised) on 4 vCPUs (AMD EPYC).", "r²SCAN single point, 3 runs (16 atoms): from 10 s (108 k-points, spin-polarised, light settings) to 24 s (700 k-points) on 16 vCPUs (AMD EPYC), summing to 45 s.", "r²SCAN relaxation (16 atoms, 5×5×5 k-mesh, 4 steps): 13 s on 16 vCPUs (AMD EPYC).", "r²SCAN single point with band energies (16 atoms, 5×5×5 k-mesh, bands at 65 k-points): 14 s on 16 vCPUs (AMD EPYC).", "r²SCAN single point with density of states (16 atoms, 4×4×4 k-mesh, 8×8×8 k-mesh for the density of states): 14 s on 16 vCPUs (AMD EPYC).", "r²SCAN+SOC single point with density of states (16 atoms, 4×4×4 k-mesh, 8×8×8 k-mesh for the density of states): 47 s on 16 vCPUs (AMD EPYC).", "Together these used 38 vCPU-minutes."]}}